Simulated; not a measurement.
{"material": "amorphous Ga₄₃Sn₂₆In₂₅W₆ oxide", "nominal_atomic_percent": {"Ga": 15.81, "In": 9.19, "O": 63.24, "Sn": 9.56, "W": 2.21}, "how_its_cells_were_made": "The learned potential PET-MAD-S 1.6 cooled 6 melts of about 102 atoms (starting temperature 3600 to 3800 K) at 79 to 83 K/ps, with its pressure corrected to DFT's, to 45% of their starting temperature, and then to 300 K in a few ps. VASP, in r²SCAN+rVV10 without spin, then relaxed each glass's atoms and volume at 0 K. Springs kept the hot anions from pairing. So fast a quench leaves more disorder than a real glass has, and the composition may really crystallise or unmix.", "cell": "Number 3 of 6. One cell's values scatter about the glass's.", "atoms_in_the_cell": {"Ga": 15, "In": 9, "O": 63, "Sn": 9, "W": 3}, "structure": {"method": "A learned potential's quench, last relaxed in r²SCAN+rVV10 by our DFT code.", "cubic_cell_side_angstrom": 10.95, "positions_angstrom": {"Ga": [[5.47, 4.05, 6.85], [0.65, 8.81, 1.42], [6.97, 10.0, 5.86], [2.99, 10.94, 1.75], [9.18, 5.68, 2.86], [2.54, 1.43, 7.0], [3.65, 6.23, 5.47], [7.67, 6.15, 9.0], [8.05, 7.97, 4.14], [0.76, 4.01, 2.17], [5.54, 0.93, 8.14], [10.82, 0.86, 1.93], [5.79, 5.59, 3.33], [2.65, 6.13, 2.19], [6.26, 1.94, 5.14]], "In": [[1.57, 8.79, 7.67], [8.7, 0.34, 10.53], [1.38, 10.14, 4.41], [4.6, 8.63, 3.92], [8.24, 2.91, 2.84], [3.05, 3.86, 10.33], [3.52, 2.89, 4.15], [2.01, 0.24, 9.67], [0.64, 7.02, 4.5]], "O": [[5.39, 9.9, 8.57], [10.43, 4.94, 6.54], [1.8, 2.3, 9.85], [7.6, 9.53, 10.71], [7.07, 7.15, 0.92], [6.01, 2.96, 8.27], [2.25, 4.54, 1.19], [8.99, 0.63, 1.72], [6.14, 7.15, 9.15], [3.74, 10.88, 0.06], [10.07, 9.19, 0.46], [0.28, 2.45, 1.1], [2.28, 1.07, 5.16], [1.24, 2.85, 6.78], [9.57, 3.11, 4.9], [7.99, 5.22, 7.52], [6.29, 7.29, 3.93], [1.01, 6.7, 8.33], [8.18, 8.79, 2.39], [7.47, 4.9, 3.04], [6.55, 0.91, 9.83], [8.44, 9.68, 4.76], [1.51, 9.13, 9.81], [1.89, 5.75, 5.97], [0.37, 8.74, 3.2], [1.53, 3.33, 3.75], [8.77, 2.51, 10.19], [4.69, 5.83, 1.84], [7.08, 3.58, 5.76], [0.09, 4.32, 9.07], [4.08, 8.1, 5.88], [7.71, 1.34, 4.04], [5.99, 10.93, 1.57], [4.65, 8.31, 0.18], [10.63, 0.62, 9.85], [8.92, 7.19, 9.81], [3.34, 1.74, 2.2], [3.74, 1.21, 8.33], [4.44, 4.87, 4.4], [3.39, 7.96, 8.34], [5.94, 10.2, 4.24], [3.07, 7.09, 3.76], [7.04, 2.61, 1.18], [1.2, 10.67, 1.31], [5.49, 2.53, 3.49], [9.86, 4.08, 2.36], [3.14, 9.91, 3.22], [2.69, 4.45, 8.26], [3.71, 5.9, 10.24], [9.2, 2.64, 7.58], [6.91, 4.99, 10.28], [9.36, 6.7, 4.38], [4.93, 5.79, 6.88], [1.98, 7.55, 1.04], [1.54, 10.89, 7.61], [6.93, 8.39, 6.64], [6.52, 0.69, 6.56], [9.67, 6.76, 1.45], [0.88, 5.78, 2.91], [0.92, 8.65, 5.78], [4.56, 2.6, 5.99], [0.0, 0.76, 3.79], [4.84, 3.0, 10.91]], "Sn": [[7.59, 10.59, 2.97], [5.62, 10.04, 10.58], [5.24, 1.89, 1.61], [0.47, 2.29, 5.03], [6.8, 3.0, 10.13], [5.23, 7.95, 7.55], [5.5, 6.35, 0.06], [10.77, 2.6, 10.02], [2.88, 7.75, 10.24]], "W": [[8.67, 7.94, 0.51], [8.87, 3.93, 6.51], [1.13, 5.06, 7.66]]}}, "density": {"method": "The volume that VASP's r²SCAN+rVV10 gave after the learned potential's quench.", "known_error": "It was 4% from the measured density (root mean square) in 45 oxide glasses and dense films.", "g_per_cm3": 5.95}, "thermal_conductivity": {"method": "Calculated by the harmonic theory of Allen and Feldman, in r²SCAN+rVV10 without spin, by our plane-wave PAW DFT code. That relaxed the cell's atoms again at its volume, to 0.003 eV/Å, and found its force constants by perturbation theory, at 500 eV and Γ. They were interpolated to 4×4×4 wavevectors, with the long-ranged forces of the Born charges. A mode's diffusivity sums its couplings to the others by the heat flux, and we gave that sum's delta function a Gaussian's standard deviation of 1.1 meV, which is four spacings of the lower half of the modes. The modes have Bose–Einstein statistics, and the structure is frozen at every temperature. Anharmonicity, the long free paths of sound waves, any electrons' heat and a film's interfaces are left out.", "known_error": "It usually reads low, and it failed its check on films. For about 55 bulk oxide glasses at room temperature, it gave a median 0.8 of the measured value, and 0.65 to 1.1 for eight in ten. About a quarter of those were measured as diffusivities, which we multiplied by our own heat capacities. For 19 oxide and nitride films the median was 0.8 too, but that range was 0.5 to 1.6, and it predicted the changes between one laboratory's films no better than assuming none. In–Zn and In–Ga–Zn oxides read 0.45 to 0.75, and no oxide of Hf or Zr could be checked. Other temperatures are nearly unchecked, and the cold values can be much lower still, as Si₃N₄'s was at 100 K.", "at_300_k_w_per_m_k": 0.701, "along_x_y_and_z_at_300_k_w_per_m_k": [0.697, 0.73, 0.676], "by_temperature_w_per_m_k": {"100 K": 0.394, "150 K": 0.516, "200 K": 0.599, "250 K": 0.658, "300 K": 0.701, "400 K": 0.754, "500 K": 0.784, "600 K": 0.802}}, "dielectric_response": {"method": "Perturbation theory in r²SCAN+rVV10 by our DFT code, on a shifted 2×2×2 mesh, with the ions' part from the harmonic modes at Γ. One soft mode can dominate that part in a cell.", "known_error": "These weren't themselves checked against measurements. In 356 oxide cells both constants were a median 2% above those of a method in VASP, whose static constant erred by about 25% against measured oxides. That one was 1.6 to 1.8 times too high for five of nine films with much La or Zr, and only 0.4 to 0.6 of the four highest measured constants, those of Nb₂O₅, SrTa₂O₆, LaLuO₃ and a bismuth borate.", "electronic_dielectric_constant": 3.9, "static_dielectric_constant": 13.3, "mean_born_charges_e": {"Ga": 2.99, "In": 3.32, "O": -2.05, "Sn": 3.97, "W": 6.27}}, "run_times": ["r²SCAN+rVV10 relaxation, perturbation theory with a field and Allen–Feldman sums in our DFT code (99 atoms): 609 s on 16 vCPUs (AMD EPYC)."]}